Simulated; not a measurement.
{"material": "Rh₂Sn on β-Ga₂O₃(100)", "family": "contacts to zinc oxide and gallium oxide", "design": {"semiconductor": "beta-Ga2O3", "face": "(100)", "contact": "Rh2Sn"}, "name": "Rh₂Sn on β-Ga₂O₃(100)", "semiconductor": "beta-Ga2O3", "semiconductor_face": "(100)", "contact": "Rh2Sn", "contact_structure": "relaxed from COD 1522864", "contact_space_group": "Pnma", "spin": "none, so any magnetic order is left out", "terminating_element": null, "segregated_element": null, "method": "Periodic cells of alternating semiconductor and contact, each with two interfaces and its own orientation of the contact, which takes the strain. The learned potential PET-MAD chose each cell's endings and arrangement. The DFT code then relaxed all but the semiconductor's middle in r²SCAN (PAW, 480 eV). A barrier joins r²SCAN's Fermi level to the bulk's HSE06 band edges through the electrostatic potential in that middle. It and the interface energy are means of the cell's two interfaces. The interface energy is against the bulk semiconductor and the strained contact, whose strain energy is the learned potential's, at the chemical potentials given, which are in the middle of any range that is left free, and against the pure element for any added atoms. That with no reservoir has each cell at the potentials that favour it least, of those that the two crystals allow. A relaxation has settled once its forces are under 0.12 eV/Å and the next step promises under 0.03 eV, or once they are under 0.35 eV/Å and two steps have gained under 0.03 eV.", "check_against_measurements": {"summary": "This method failed its comparison with measurements on such contacts. Against published electron barriers of 28 contacts on ZnO and β-Ga₂O₃, it was 0.57 eV off (root mean square), and 0.28 eV too low on average. The difference between two contacts was 0.75 eV off, which is worse than the 0.25 eV of predicting none, as it makes barriers vary with the metal far more than measured ones do. Compounds and interface energies are unchecked. That comparison came before the search was made to favour stoichiometric faces, and a rerun of most of its cases was still worse than predicting none. The calculated gaps of ZnO and β-Ga₂O₃ are only 2.50 and 4.19 eV, against a measured 3.35 (as quoted in Allen's thesis, University of Canterbury, 2008) and 4.88 (as quoted by Mock et al., Physical Review B 96, 245205, 2017), so hole barriers are probably too low. So these values are this method's, and aren't known to be a real contact's.", "properties": {}}, "notes": ["every interface is clean and at 0 K; the search lets the outer 3 to 4 Å of each crystal mix, which for a reactive metal can take up most or all of the contact, as that may be only 11 Å thick", "the search is short and can miss the lowest arrangement, and the barriers have no image lowering or band bending", "the k-mesh is shifted to leave out the zone's centre, so states at a band's very edge aren't sampled; a negative barrier means that the Fermi level lies in the band, and its size is rough", "in choosing the cells, any more or less O than a stoichiometric face has was priced at whichever end of the semiconductor's range of chemical potentials favours it least"], "caution": "Some of these results are doubtful; see the notes after them.", "electron_barrier_eV": 0.47, "hole_barrier_eV": 3.71, "hse06_band_gap_eV": 4.19, "interface_energy_J_per_m2": 1.53, "interface_energy_with_no_reservoir_J_per_m2": 1.88, "values_are": "means over the cells", "cells_without_a_result": 0, "barrier_standard_error_eV": 0.14, "barrier_standard_error_is": "from the 0.27 eV by which such a contact's cells usually scatter", "chemical_potentials_against_the_elements_eV": {"Ga": -2.61, "O": -1.74, "Rh": -0.31, "Sn": -0.62}, "cells": [{"contact_face": "(001)", "contact_strains_percent": [6.9, -6.1], "area_angstrom2": 70.6, "formula": "Ga64O96Rh50Sn30", "electron_barrier_eV": 0.44, "hole_barrier_eV": 3.75, "interface_energy_J_per_m2": 1.54, "k_mesh": [4, 4, 1], "largest_force_eV_per_angstrom": 0.118, "relaxation_settled": true, "thickest_mixed_layer_angstrom": 0.0, "contact_atoms": 80, "contact_atoms_over_3.6_angstrom_from_the_semiconductors": 72, "structure_from_the_learned_potential": {"lattice_angstrom": [[3.038, 5.808, 0.0], [-9.115, 5.808, 0.0], [-0.391, -2.746, 44.221]], "species": ["Rh", "Rh", "Rh", "Rh", "Rh", "Rh", "Sn", "Sn", "Sn", "Rh", "Rh", "Rh", "Sn", "Sn", "Sn", "Rh", "O", "O", "O", "O", "O", "O", "O", "O", "Ga", "Ga", "Ga", "Ga", "Ga", "Ga", "Ga", "Ga", "O", "O", "O", "O", "O", "O", "O", "O", "Ga", "Ga", "Ga", "Ga", "Ga", "Ga", "Ga", "Ga", "O", "O", "O", "O", "O", "O", "O", "O", "O", "O", "O", "O", "O", "O", "O", "O", "Ga", "Ga", "Ga", "Ga", "Ga", "Ga", "Ga", "Ga", "O", "O", "O", "O", "O", "O", "O", "O", "Ga", "Ga", "Ga", "Ga", "Ga", "Ga", "Ga", "Ga", "O", "O", "O", "O", "O", "O", "O", "O", "O", "O", "O", "O", "O", "O", "O", "O", "Ga", "Ga", "Ga", "Ga", "Ga", "Ga", "Ga", "Ga", "O", "O", "O", "O", "O", "O", "O", "O", "Ga", "Ga", "Ga", "Ga", "Ga", "Ga", "Ga", "Ga", "O", "O", "O", "O", "O", "O", "O", "O", "O", "O", "O", "O", "O", "O", "O", "O", "Ga", "Ga", "Ga", "Ga", "Ga", "Ga", "Ga", "Ga", "O", "O", "O", "O", "O", "O", "O", "O", "Ga", "Ga", "Ga", "Ga", "Ga", "Ga", "Ga", "Ga", "O", "O", "O", "O", "O", "O", "O", "O", "Sn", "Sn", "Rh", "Sn", "Rh", "Rh", "Rh", "Sn", "Sn", "Sn", "Rh", "Rh", "Rh", "Rh", "Rh", "Rh", "Sn", "Sn", "Sn", "Rh", "Rh", "Rh", "Rh", "Rh", "Rh", "Sn", "Sn", "Sn", "Rh", "Rh", "Rh", "Rh", "Rh", "Rh", "Sn", "Sn", "Sn", "Rh", "Rh", "Rh", "Rh", "Rh", "Rh", "Sn", "Sn", "Sn", "Rh", "Rh", "Rh", "Rh", "Rh", "Rh", "Sn", "Sn", "Sn", "Rh", "Rh", "Rh", "Rh", "Rh", "Rh", "Sn", "Sn", "Sn"], "cartesian_positions_angstrom": [[-2.188, 1.91, -16.261], [-6.214, 9.637, -16.236], [-4.235, 5.793, -16.234], [0.381, 2.904, -16.006], [-1.686, 6.778, -15.967], [-6.753, 4.901, -15.844], [-4.594, 3.424, -14.909], [0.388, 5.448, -14.917], [-6.619, 7.338, -14.805], [-4.029, 8.166, -14.76], [-0.062, 0.337, -14.766], [-2.102, 4.235, -14.793], [-3.002, 6.229, -13.568], [-5.007, 10.099, -13.465], [-0.822, 2.423, -13.607], [1.544, 3.656, -13.444], [1.539, 4.211, -11.067], [-1.549, 1.68, -11.042], [-1.514, 7.477, -11.035], [-4.525, 10.045, -11.084], [-4.566, 4.205, -11.004], [-7.595, 7.462, -10.98], [-4.546, 7.494, -10.982], [-1.535, 4.202, -10.948], [0.002, 2.952, -10.762], [-6.09, 8.68, -10.749], [-3.053, 2.962, -10.715], [-3.008, 8.719, -10.72], [1.518, 5.856, -10.114], [-1.516, 5.853, -10.074], [-4.553, 5.839, -10.073], [-7.594, 5.846, -10.059], [-0.014, 0.026, -9.062], [0.017, 5.857, -9.058], [-3.037, 5.876, -9.038], [-6.073, 5.85, -9.039], [0.006, 2.9, -8.872], [-6.072, 8.742, -8.869], [-3.048, 2.896, -8.84], [-3.039, 8.74, -8.846], [-1.512, 2.942, -7.819], [1.52, 2.944, -7.818], [-4.562, 8.751, -7.804], [-4.56, 2.945, -7.79], [0.006, 5.764, -7.059], [3.033, 5.764, -7.055], [-3.035, 5.764, -7.052], [-6.078, 5.765, -7.048], [-1.512, 4.566, -7.008], [1.52, 4.561, -6.994], [-4.562, 10.376, -6.996], [-4.556, 4.57, -6.984], [-1.512, 1.342, -6.899], [-7.596, 7.151, -6.904], [-4.561, 7.153, -6.893], [-1.518, 7.147, -6.892], [-3.037, 5.963, -5.067], [0.002, 5.963, -5.07], [-6.079, 5.965, -5.065], [0.001, 0.156, -5.069], [-3.038, 8.578, -4.931], [-3.038, 2.77, -4.931], [-6.076, 8.578, -4.931], [0.0, 2.77, -4.931], [-1.519, 7.369, -4.864], [-1.519, 1.561, -4.864], [-4.557, 7.369, -4.864], [-7.596, 7.369, -4.864], [-3.038, 4.38, -4.054], [0.0, 4.38, -4.054], [-6.076, 4.38, -4.054], [-6.076, 10.188, -4.054], [-1.519, 4.423, -3.02], [1.519, 4.423, -3.02], [-4.557, 4.423, -3.02], [-4.557, 10.231, -3.02], [-1.519, 7.234, -2.931], [-1.519, 1.426, -2.931], [-4.557, 7.234, -2.931], [-7.596, 7.234, -2.931], [0.0, 7.276, -1.897], [0.0, 1.469, -1.897], [-3.038, 7.276, -1.897], [-6.076, 7.276, -1.897], [-1.519, 4.288, -1.087], [1.519, 4.288, -1.087], [-4.557, 4.288, -1.087], [-4.557, 10.096, -1.087], [0.0, 3.079, -1.02], [-6.076, 8.886, -1.02], [-3.038, 3.079, -1.02], [-3.038, 8.886, -1.02], [0.0, 5.69, -0.913], [-6.076, 11.498, -0.913], [-3.038, 5.69, -0.913], [-6.076, 5.69, -0.913], [-1.519, 4.504, 0.913], [1.519, 4.504, 0.913], [-4.557, 4.504, 0.913], [-4.557, 10.312, 0.913], [-1.519, 7.116, 1.02], [-1.519, 1.308, 1.02], [-4.557, 7.116, 1.02], [-7.596, 7.116, 1.02], [0.0, 5.907, 1.087], [0.0, 0.099, 1.087], [-3.038, 5.907, 1.087], [-6.076, 5.907, 1.087], [-1.519, 2.918, 1.897], [1.519, 2.918, 1.897], [-4.557, 2.918, 1.897], [-4.557, 8.726, 1.897], [0.0, 2.961, 2.931], [-6.076, 8.769, 2.931], [-3.038, 2.961, 2.931], [-3.038, 8.769, 2.931], [0.0, 5.772, 3.02], [-6.076, 11.58, 3.02], [-3.038, 5.772, 3.02], [-6.076, 5.772, 3.02], [1.519, 5.814, 4.054], [-7.596, 5.814, 4.054], [-1.519, 5.814, 4.054], [-4.557, 5.814, 4.054], [0.0, 2.826, 4.864], [-6.076, 8.634, 4.864], [-3.038, 2.826, 4.864], [-3.038, 8.634, 4.864], [-7.596, 7.424, 4.931], [-4.557, 7.424, 4.931], [-1.519, 1.616, 4.931], [-1.519, 7.424, 4.931], [1.52, 4.233, 5.07], [-4.556, 10.039, 5.069], [-1.517, 4.233, 5.073], [-4.56, 4.233, 5.071], [-6.08, 8.848, 6.892], [0.008, 3.044, 6.894], [-3.038, 3.043, 6.891], [-3.041, 8.85, 6.902], [-6.074, 11.432, 7.005], [-6.085, 5.622, 7.017], [-3.038, 5.631, 7.006], [0.003, 5.62, 7.021], [-4.555, 4.43, 7.054], [-1.522, 4.429, 7.059], [-4.562, 10.228, 7.056], [1.521, 4.427, 7.058], [0.014, 1.444, 7.803], [-6.081, 7.253, 7.81], [-0.005, 7.256, 7.812], [-3.037, 7.252, 7.825], [-1.507, 1.485, 8.837], [-4.57, 7.296, 8.859], [-7.593, 7.304, 8.878], [-1.517, 7.279, 8.867], [-4.544, 4.323, 9.038], [-1.521, 4.299, 9.05], [-4.582, 10.138, 9.056], [1.53, 4.288, 9.064], [-6.072, 4.33, 10.043], [-0.003, 4.353, 10.068], [-3.037, 4.333, 10.097], [-6.08, 10.158, 10.12], [-1.553, 1.423, 10.702], [-4.533, 7.244, 10.736], [-7.576, 7.207, 10.755], [-1.52, 7.265, 10.764], [0.018, 5.976, 10.966], [-6.058, 5.974, 10.989], [-3.054, 5.974, 11.004], [-0.009, 0.21, 10.986], [-3.056, 8.522, 10.986], [-3.018, 2.703, 11.028], [-0.018, 2.733, 11.11], [-6.085, 8.537, 11.13], [-6.902, 4.64, 13.504], [0.355, 2.886, 13.459], [-6.19, 9.198, 13.478], [-1.535, 6.75, 13.678], [-7.606, 6.763, 14.674], [-2.561, 8.729, 14.834], [-0.58, 4.761, 14.841], [2.02, 5.572, 14.806], [-5.004, 7.433, 14.926], [-3.074, 3.703, 14.948], [-0.884, 2.204, 15.853], [-2.911, 6.153, 16.003], [-4.964, 10.013, 15.988], [-0.361, 7.139, 16.285], [1.63, 3.265, 16.22], [-5.439, 5.198, 16.299], [-7.555, 6.566, 17.327], [-0.461, 4.63, 17.436], [-2.479, 8.504, 17.452], [2.003, 5.821, 17.507], [-3.023, 3.881, 17.605], [-5.065, 7.762, 17.567], [-7.057, 4.383, 18.692], [0.068, 2.406, 18.644], [-1.965, 6.3, 18.738], [-6.575, 9.436, 18.87], [-2.491, 1.671, 18.92], [-4.54, 5.56, 18.906], [-6.648, 6.942, 19.942], [0.458, 4.986, 19.975], [-4.604, 3.065, 19.992], [-0.057, 0.153, 20.269], [-2.075, 4.022, 20.314], [-4.109, 7.904, 20.294], [-7.06, 4.594, 21.348], [0.046, 2.637, 21.322], [-1.988, 6.524, 21.375], [-6.499, 9.196, 21.536], [-2.45, 1.447, 21.562], [-4.496, 5.348, 21.559], [-7.592, 6.783, 22.687], [-0.487, 4.831, 22.684], [-2.536, 8.732, 22.687], [2.084, 5.579, 22.875], [-2.998, 3.659, 22.873], [-5.028, 7.539, 22.911], [-4.919, 10.022, 23.963], [-0.872, 2.277, 23.932], [-2.904, 6.16, 23.938], [1.661, 3.236, 24.269], [-0.371, 7.114, 24.254], [-5.426, 5.181, 24.279], [-7.52, 6.545, 25.353], [-0.442, 4.622, 25.335], [-2.472, 8.5, 25.337], [2.061, 5.814, 25.527], [-3.008, 3.875, 25.512], [-5.025, 7.74, 25.58], [-6.987, 4.344, 26.717], [0.084, 2.416, 26.655], [-1.947, 6.294, 26.655], [-6.544, 9.416, 26.833], [-2.505, 1.672, 26.809], [-4.508, 5.532, 26.842]]}, "structure_relaxed_in_r2scan": {"lattice_angstrom": [[3.038, 5.808, 0.0], [-9.115, 5.808, 0.0], [-0.37, -2.682, 44.388]], "species": ["Rh", "Rh", "Rh", "Rh", "Rh", "Rh", "Sn", "Sn", "Sn", "Rh", "Rh", "Rh", "Sn", "Sn", "Sn", "Rh", "O", "O", "O", "O", "O", "O", "O", "O", "Ga", "Ga", "Ga", "Ga", "Ga", "Ga", "Ga", "Ga", "O", "O", "O", "O", "O", "O", "O", "O", "Ga", "Ga", "Ga", "Ga", "Ga", "Ga", "Ga", "Ga", "O", "O", "O", "O", "O", "O", "O", "O", "O", "O", "O", "O", "O", "O", "O", "O", "Ga", "Ga", "Ga", "Ga", "Ga", "Ga", "Ga", "Ga", "O", "O", "O", "O", "O", "O", "O", "O", "Ga", "Ga", "Ga", "Ga", "Ga", "Ga", "Ga", "Ga", "O", "O", "O", "O", "O", "O", "O", "O", "O", "O", "O", "O", "O", "O", "O", "O", "Ga", "Ga", "Ga", "Ga", "Ga", "Ga", "Ga", "Ga", "O", "O", "O", "O", "O", "O", "O", "O", "Ga", "Ga", "Ga", "Ga", "Ga", "Ga", "Ga", "Ga", "O", "O", "O", "O", "O", "O", "O", "O", "O", "O", "O", "O", "O", "O", "O", "O", "Ga", "Ga", "Ga", "Ga", "Ga", "Ga", "Ga", "Ga", "O", "O", "O", "O", "O", "O", "O", "O", "Ga", "Ga", "Ga", "Ga", "Ga", "Ga", "Ga", "Ga", "O", "O", "O", "O", "O", "O", "O", "O", "Sn", "Sn", "Rh", "Sn", "Rh", "Rh", "Rh", "Sn", "Sn", "Sn", "Rh", "Rh", "Rh", "Rh", "Rh", "Rh", "Sn", "Sn", "Sn", "Rh", "Rh", "Rh", "Rh", "Rh", "Rh", "Sn", "Sn", "Sn", "Rh", "Rh", "Rh", "Rh", "Rh", "Rh", "Sn", "Sn", "Sn", "Rh", "Rh", "Rh", "Rh", "Rh", "Rh", "Sn", "Sn", "Sn", "Rh", "Rh", "Rh", "Rh", "Rh", "Rh", "Sn", "Sn", "Sn", "Rh", "Rh", "Rh", "Rh", "Rh", "Rh", "Sn", "Sn", "Sn"], "cartesian_positions_angstrom": [[-2.217, 1.852, -16.451], [-6.243, 9.582, -16.418], [-4.262, 5.725, -16.373], [0.351, 2.859, -16.17], [-1.702, 6.717, -16.081], [-6.766, 4.795, -16.015], [-4.641, 3.33, -15.005], [0.339, 5.413, -15.013], [-6.594, 7.171, -15.005], [-4.139, 8.159, -14.79], [-0.119, 0.35, -14.901], [-2.151, 4.131, -14.919], [-3.043, 6.164, -13.745], [-4.897, 10.237, -13.528], [-0.634, 2.516, -13.657], [1.814, 3.587, -13.892], [1.538, 4.208, -10.94], [-1.572, 1.673, -10.951], [-1.524, 7.487, -10.975], [-4.519, 10.052, -11.021], [-4.568, 4.208, -10.947], [-7.58, 7.469, -10.953], [-4.552, 7.506, -10.928], [-1.554, 4.215, -10.897], [-0.005, 2.952, -10.786], [-6.096, 8.719, -10.739], [-3.05, 2.955, -10.691], [-3.02, 8.731, -10.699], [1.513, 5.849, -10.059], [-1.524, 5.86, -10.046], [-4.558, 5.85, -10.054], [-7.591, 5.862, -10.039], [0.0, 0.045, -9.005], [-0.004, 5.868, -8.997], [-3.046, 5.881, -8.992], [-6.072, 5.854, -8.993], [0.0, 2.906, -8.858], [-6.066, 8.737, -8.835], [-3.055, 2.918, -8.799], [-3.039, 8.742, -8.807], [-1.508, 2.944, -7.818], [1.514, 2.947, -7.828], [-4.564, 8.756, -7.79], [-4.564, 2.951, -7.77], [0.002, 5.757, -7.05], [3.035, 5.762, -7.05], [-3.037, 5.757, -7.045], [-6.08, 5.765, -7.042], [-1.516, 4.556, -6.955], [1.518, 4.555, -6.958], [-4.56, 10.371, -6.942], [-4.561, 4.566, -6.928], [-1.515, 1.344, -6.868], [-7.595, 7.157, -6.871], [-4.56, 7.153, -6.858], [-1.524, 7.148, -6.856], [-3.038, 5.971, -5.035], [0.002, 5.97, -5.038], [-6.081, 5.974, -5.033], [-0.001, 0.164, -5.038], [-3.038, 8.578, -4.931], [-3.038, 2.77, -4.931], [-6.076, 8.578, -4.931], [0.0, 2.77, -4.931], [-1.519, 7.369, -4.864], [-1.519, 1.561, -4.864], [-4.557, 7.369, -4.864], [-7.596, 7.369, -4.864], [-3.038, 4.38, -4.054], [0.0, 4.38, -4.054], [-6.076, 4.38, -4.054], [-6.076, 10.188, -4.054], [-1.519, 4.423, -3.02], [1.519, 4.423, -3.02], [-4.557, 4.423, -3.02], [-4.557, 10.231, -3.02], [-1.519, 7.234, -2.931], [-1.519, 1.426, -2.931], [-4.557, 7.234, -2.931], [-7.596, 7.234, -2.931], [0.0, 7.276, -1.897], [0.0, 1.469, -1.897], [-3.038, 7.276, -1.897], [-6.076, 7.276, -1.897], [-1.519, 4.288, -1.087], [1.519, 4.288, -1.087], [-4.557, 4.288, -1.087], [-4.557, 10.096, -1.087], [0.0, 3.079, -1.02], [-6.076, 8.886, -1.02], [-3.038, 3.079, -1.02], [-3.038, 8.886, -1.02], [0.0, 5.69, -0.913], [-6.076, 11.498, -0.913], [-3.038, 5.69, -0.913], [-6.076, 5.69, -0.913], [-1.519, 4.504, 0.913], [1.519, 4.504, 0.913], [-4.557, 4.504, 0.913], [-4.557, 10.312, 0.913], [-1.519, 7.116, 1.02], [-1.519, 1.308, 1.02], [-4.557, 7.116, 1.02], [-7.596, 7.116, 1.02], [0.0, 5.907, 1.087], [0.0, 0.099, 1.087], [-3.038, 5.907, 1.087], [-6.076, 5.907, 1.087], [-1.519, 2.918, 1.897], [1.519, 2.918, 1.897], [-4.557, 2.918, 1.897], [-4.557, 8.726, 1.897], [0.0, 2.961, 2.931], [-6.076, 8.769, 2.931], [-3.038, 2.961, 2.931], [-3.038, 8.769, 2.931], [0.0, 5.772, 3.02], [-6.076, 11.58, 3.02], [-3.038, 5.772, 3.02], [-6.076, 5.772, 3.02], [1.519, 5.814, 4.054], [-7.596, 5.814, 4.054], [-1.519, 5.814, 4.054], [-4.557, 5.814, 4.054], [0.0, 2.826, 4.864], [-6.076, 8.634, 4.864], [-3.038, 2.826, 4.864], [-3.038, 8.634, 4.864], [-7.596, 7.424, 4.931], [-4.557, 7.424, 4.931], [-1.519, 1.616, 4.931], [-1.519, 7.424, 4.931], [1.515, 4.226, 5.036], [-4.554, 10.029, 5.035], [-1.524, 4.226, 5.043], [-4.557, 4.225, 5.04], [-6.083, 8.849, 6.853], [0.004, 3.046, 6.856], [-3.048, 3.037, 6.869], [-3.037, 8.841, 6.872], [-6.075, 11.435, 6.934], [-6.084, 5.624, 6.948], [-3.038, 5.638, 6.97], [-0.01, 5.635, 6.973], [-4.556, 4.431, 7.05], [-1.527, 4.432, 7.055], [-4.56, 10.227, 7.044], [1.514, 4.438, 7.044], [0.01, 1.435, 7.771], [-6.088, 7.244, 7.78], [-0.031, 7.251, 7.831], [-3.026, 7.248, 7.841], [-1.506, 1.476, 8.787], [-4.581, 7.289, 8.811], [-7.599, 7.285, 8.825], [-1.525, 7.271, 8.897], [-4.559, 4.313, 8.995], [-1.525, 4.307, 9.006], [-4.58, 10.14, 8.995], [1.529, 4.287, 8.994], [-6.085, 4.328, 10.024], [0.003, 4.331, 10.033], [-3.046, 4.324, 10.068], [-6.083, 10.141, 10.069], [-1.537, 1.412, 10.661], [-4.564, 7.246, 10.698], [-7.586, 7.21, 10.724], [-1.524, 7.249, 10.857], [0.061, 5.956, 10.89], [-6.081, 5.974, 10.931], [-3.114, 5.96, 10.942], [-0.005, 0.186, 10.92], [-3.097, 8.524, 10.938], [-2.986, 2.699, 10.968], [-0.009, 2.708, 11.021], [-6.094, 8.524, 11.032], [-6.84, 4.581, 13.612], [0.361, 2.848, 13.522], [-6.232, 9.286, 13.686], [-1.52, 6.739, 13.595], [-7.542, 6.746, 14.708], [-2.452, 8.693, 14.899], [-0.511, 4.806, 14.833], [2.014, 5.674, 14.871], [-4.925, 7.445, 14.934], [-3.013, 3.732, 14.958], [-0.876, 2.263, 15.903], [-2.865, 6.153, 15.993], [-4.946, 10.037, 16.058], [-0.344, 7.166, 16.314], [1.653, 3.296, 16.274], [-5.404, 5.219, 16.366], [-7.53, 6.596, 17.356], [-0.458, 4.666, 17.43], [-2.467, 8.522, 17.485], [2.034, 5.834, 17.553], [-3.019, 3.906, 17.637], [-5.055, 7.784, 17.596], [-7.051, 4.39, 18.731], [0.063, 2.432, 18.668], [-1.972, 6.308, 18.763], [-6.568, 9.438, 18.927], [-2.502, 1.679, 18.936], [-4.541, 5.565, 18.954], [-6.662, 6.945, 19.953], [0.453, 4.993, 19.969], [-4.611, 3.059, 20.02], [-0.059, 0.16, 20.317], [-2.081, 4.023, 20.348], [-4.118, 7.898, 20.34], [-7.064, 4.598, 21.383], [0.038, 2.655, 21.344], [-1.993, 6.524, 21.404], [-6.497, 9.199, 21.584], [-2.449, 1.466, 21.581], [-4.493, 5.342, 21.604], [-7.594, 6.806, 22.698], [-0.48, 4.852, 22.708], [-2.54, 8.741, 22.717], [2.087, 5.605, 22.898], [-2.99, 3.671, 22.92], [-5.018, 7.542, 22.945], [-4.917, 10.04, 23.968], [-0.864, 2.302, 23.954], [-2.892, 6.173, 23.965], [1.672, 3.261, 24.315], [-0.356, 7.14, 24.31], [-5.415, 5.197, 24.344], [-7.526, 6.565, 25.354], [-0.451, 4.645, 25.357], [-2.46, 8.516, 25.359], [2.054, 5.825, 25.542], [-3.007, 3.893, 25.565], [-5.013, 7.73, 25.612], [-7.003, 4.357, 26.715], [0.088, 2.422, 26.678], [-1.959, 6.315, 26.703], [-6.543, 9.418, 26.872], [-2.497, 1.678, 26.865], [-4.505, 5.518, 26.94]]}}, {"contact_face": "(011)", "contact_strains_percent": [4.7, 0.3], "area_angstrom2": 52.9, "formula": "Ga48O72Rh25Sn16", "electron_barrier_eV": 0.44, "hole_barrier_eV": 3.74, "interface_energy_J_per_m2": 1.51, "rough_electron_barriers_at_the_semiconductors_upper_and_lower_faces_from_the_field_in_its_middle_eV": [0.7, 0.19], "k_mesh": [6, 4, 1], "largest_force_eV_per_angstrom": 0.117, "relaxation_settled": true, "thickest_mixed_layer_angstrom": 0.0, "contact_atoms": 41, "contact_atoms_over_3.6_angstrom_from_the_semiconductors": 35, "structure_from_the_learned_potential": {"lattice_angstrom": [[0.0, 5.808, 0.0], [-9.115, 0.0, 0.0], [2.03, -1.065, 39.286]], "species": ["Rh", "Rh", "Rh", "Rh", "Rh", "Rh", "Sn", "Sn", "Sn", "Sn", "Rh", "O", "O", "O", "O", "O", "O", "Ga", "Ga", "Ga", "Ga", "Ga", "Ga", "O", "O", "O", "O", "O", "O", "Ga", "Ga", "Ga", "Ga", "Ga", "Ga", "O", "O", "O", "O", "O", "O", "O", "O", "O", "O", "O", "O", "Ga", "Ga", "Ga", "Ga", "Ga", "Ga", "O", "O", "O", "O", "O", "O", "Ga", "Ga", "Ga", "Ga", "Ga", "Ga", "O", "O", "O", "O", "O", "O", "O", "O", "O", "O", "O", "O", "Ga", "Ga", "Ga", "Ga", "Ga", "Ga", "O", "O", "O", "O", "O", "O", "Ga", "Ga", "Ga", "Ga", "Ga", "Ga", "O", "O", "O", "O", "O", "O", "O", "O", "O", "O", "O", "O", "Ga", "Ga", "Ga", "Ga", "Ga", "Ga", "O", "O", "O", "O", "O", "O", "Ga", "Ga", "Ga", "Ga", "Ga", "Ga", "O", "O", "O", "O", "O", "O", "Sn", "Sn", "Sn", "Sn", "Rh", "Rh", "Rh", "Rh", "Rh", "Rh", "Rh", "Rh", "Sn", "Sn", "Sn", "Sn", "Rh", "Rh", "Rh", "Rh", "Rh", "Rh", "Rh", "Rh", "Sn", "Sn", "Sn", "Sn", "Rh", "Rh"], "cartesian_positions_angstrom": [[-5.364, 0.679, -15.814], [-0.826, 4.011, -15.802], [-5.027, 3.53, -15.644], [-0.436, 1.206, -15.577], [-7.427, 4.795, -14.579], [-2.895, -0.097, -14.563], [-2.697, 2.629, -14.452], [-7.289, 2.09, -14.412], [-0.583, 5.376, -13.493], [-5.096, 4.956, -13.406], [-4.935, 1.857, -13.266], [-4.516, 1.668, -11.028], [-1.509, 1.676, -11.017], [-7.646, 1.633, -11.009], [-7.62, 4.177, -10.991], [-1.5, 4.212, -10.996], [-4.536, 4.241, -11.019], [-6.126, 2.895, -10.843], [-3.001, 2.945, -10.744], [0.001, 2.912, -10.7], [-7.605, 0.006, -10.083], [-1.513, 0.051, -10.066], [-4.548, 0.04, -10.043], [-6.08, 0.066, -9.052], [-0.0, 0.044, -9.031], [-3.029, 0.069, -9.032], [-6.072, 2.904, -8.924], [-3.036, 2.919, -8.865], [-0.008, 2.898, -8.829], [-4.573, 2.94, -7.84], [-7.573, 2.932, -7.835], [-1.527, 2.94, -7.789], [-6.078, 5.765, -7.053], [-9.11, 5.754, -7.052], [-3.041, 5.762, -7.043], [-4.562, 4.562, -7.017], [-7.584, 4.554, -7.009], [-1.524, 4.564, -6.981], [-4.561, 1.347, -6.904], [-7.585, 1.34, -6.898], [-1.524, 1.336, -6.886], [-3.046, 0.155, -5.065], [0.006, 0.154, -5.07], [-6.074, 0.154, -5.068], [-3.038, 2.77, -4.931], [0.0, 2.77, -4.931], [-6.076, 2.77, -4.931], [-1.519, 1.561, -4.864], [-7.596, 1.561, -4.864], [-4.557, 1.561, -4.864], [-3.038, 4.38, -4.054], [0.0, 4.38, -4.054], [-6.076, 4.38, -4.054], [-1.519, 4.423, -3.02], [-7.596, 4.423, -3.02], [-4.557, 4.423, -3.02], [-1.519, 1.426, -2.931], [-7.596, 1.426, -2.931], [-4.557, 1.426, -2.931], [0.0, 1.469, -1.897], [-6.076, 1.469, -1.897], [-3.038, 1.469, -1.897], [-1.519, 4.288, -1.087], [-7.596, 4.288, -1.087], [-4.557, 4.288, -1.087], [0.0, 3.079, -1.02], [-6.076, 3.079, -1.02], [-3.038, 3.079, -1.02], [0.0, 5.69, -0.913], [-6.076, 5.69, -0.913], [-3.038, 5.69, -0.913], [-1.519, 4.504, 0.913], [-7.596, 4.504, 0.913], [-4.557, 4.504, 0.913], [-1.519, 1.308, 1.02], [-7.596, 1.308, 1.02], [-4.557, 1.308, 1.02], [0.0, 0.099, 1.087], [-6.076, 0.099, 1.087], [-3.038, 0.099, 1.087], [-1.519, 2.918, 1.897], [-7.596, 2.918, 1.897], [-4.557, 2.918, 1.897], [0.0, 2.961, 2.931], [-6.076, 2.961, 2.931], [-3.038, 2.961, 2.931], [0.0, 5.772, 3.02], [-6.076, 5.772, 3.02], [-3.038, 5.772, 3.02], [-7.596, 0.006, 4.054], [-4.557, 0.006, 4.054], [-1.519, 0.006, 4.054], [0.0, 2.826, 4.864], [-6.076, 2.826, 4.864], [-3.038, 2.826, 4.864], [-7.596, 1.616, 4.931], [-4.557, 1.616, 4.931], [-1.519, 1.616, 4.931], [-7.596, 4.229, 5.056], [-4.557, 4.229, 5.056], [-1.519, 4.229, 5.055], [-3.037, 3.041, 6.88], [-0.001, 3.042, 6.879], [-6.076, 3.041, 6.879], [-3.039, 5.625, 6.973], [-0.002, 5.625, 6.972], [-6.077, 5.624, 6.975], [-1.521, 4.428, 7.059], [-7.598, 4.428, 7.06], [-4.558, 4.427, 7.061], [-9.114, 1.439, 7.794], [-3.036, 1.439, 7.796], [-6.074, 1.439, 7.794], [-1.518, 1.468, 8.832], [-7.595, 1.472, 8.826], [-4.556, 1.473, 8.829], [-1.52, 4.324, 9.04], [-7.601, 4.324, 9.038], [-4.556, 4.324, 9.038], [-3.038, 4.34, 10.085], [-0.002, 4.34, 10.086], [-6.078, 4.343, 10.079], [-1.52, 1.447, 10.715], [-7.584, 1.448, 10.71], [-4.569, 1.446, 10.714], [-6.076, 0.181, 10.972], [-3.034, 0.176, 10.998], [-0.0, 0.177, 11.002], [-0.001, 2.701, 11.008], [-3.041, 2.703, 11.012], [-6.079, 2.713, 11.011], [-3.808, 1.348, 13.884], [-8.39, 1.296, 13.888], [-1.618, 4.431, 14.96], [-6.175, 4.005, 14.956], [-1.533, 1.748, 15.022], [-6.09, 0.881, 14.993], [-8.519, 5.484, 16.032], [-3.965, 2.953, 16.043], [-3.594, 5.79, 16.23], [-8.144, 2.647, 16.239], [-1.552, 3.684, 17.437], [-6.109, 4.737, 17.437], [-5.885, 1.655, 17.482], [-1.337, 0.953, 17.498], [-8.306, 3.903, 18.632], [-3.747, 4.527, 18.622], [-8.089, 0.789, 18.652], [-3.536, 1.83, 18.674], [-1.406, 5.347, 19.798], [-5.953, 3.074, 19.791], [-1.032, 2.432, 19.96], [-5.589, 0.186, 19.963], [-3.474, 3.678, 21.098], [-8.015, 4.744, 21.097], [-7.804, 1.622, 21.121], [-3.258, 0.983, 21.153], [-1.106, 3.862, 22.25], [-5.661, 4.573, 22.255], [-0.876, 0.793, 22.344], [-5.474, 1.837, 22.372]]}, "structure_relaxed_in_r2scan": {"lattice_angstrom": [[0.0, 5.808, 0.0], [-9.115, 0.0, 0.0], [2.217, -1.043, 39.251]], "species": ["Rh", "Rh", "Rh", "Rh", "Rh", "Rh", "Sn", "Sn", "Sn", "Sn", "Rh", "O", "O", "O", "O", "O", "O", "Ga", "Ga", "Ga", "Ga", "Ga", "Ga", "O", "O", "O", "O", "O", "O", "Ga", "Ga", "Ga", "Ga", "Ga", "Ga", "O", "O", "O", "O", "O", "O", "O", "O", "O", "O", "O", "O", "Ga", "Ga", "Ga", "Ga", "Ga", "Ga", "O", "O", "O", "O", "O", "O", "Ga", "Ga", "Ga", "Ga", "Ga", "Ga", "O", "O", "O", "O", "O", "O", "O", "O", "O", "O", "O", "O", "Ga", "Ga", "Ga", "Ga", "Ga", "Ga", "O", "O", "O", "O", "O", "O", "Ga", "Ga", "Ga", "Ga", "Ga", "Ga", "O", "O", "O", "O", "O", "O", "O", "O", "O", "O", "O", "O", "Ga", "Ga", "Ga", "Ga", "Ga", "Ga", "O", "O", "O", "O", "O", "O", "Ga", "Ga", "Ga", "Ga", "Ga", "Ga", "O", "O", "O", "O", "O", "O", "Sn", "Sn", "Sn", "Sn", "Rh", "Rh", "Rh", "Rh", "Rh", "Rh", "Rh", "Rh", "Sn", "Sn", "Sn", "Sn", "Rh", "Rh", "Rh", "Rh", "Rh", "Rh", "Rh", "Rh", "Sn", "Sn", "Sn", "Sn", "Rh", "Rh"], "cartesian_positions_angstrom": [[-5.429, 0.589, -15.831], [-0.94, 4.11, -15.85], [-5.107, 3.432, -15.659], [-0.509, 1.294, -15.599], [-7.406, 4.748, -14.605], [-2.89, 0.054, -14.57], [-2.728, 2.724, -14.464], [-7.314, 2.033, -14.429], [-0.572, 5.415, -13.562], [-5.058, 4.912, -13.46], [-4.962, 1.882, -13.275], [-4.505, 1.659, -10.988], [-1.508, 1.686, -10.962], [-7.645, 1.651, -10.963], [-7.623, 4.187, -10.93], [-1.504, 4.207, -10.937], [-4.52, 4.231, -10.949], [-6.111, 2.912, -10.875], [-3.006, 2.946, -10.723], [0.004, 2.926, -10.677], [-7.602, 0.024, -10.064], [-1.511, 0.053, -10.056], [-4.542, 0.042, -10.024], [-6.076, 0.065, -9.018], [-0.001, 0.05, -8.998], [-3.022, 0.071, -8.995], [-6.067, 2.904, -8.912], [-3.03, 2.918, -8.83], [-0.007, 2.908, -8.796], [-4.576, 2.944, -7.843], [-7.562, 2.939, -7.838], [-1.525, 2.946, -7.775], [-6.075, 5.765, -7.052], [-9.106, 5.754, -7.05], [-3.038, 5.761, -7.04], [-4.56, 4.559, -6.982], [-7.58, 4.553, -6.975], [-1.52, 4.563, -6.939], [-4.561, 1.35, -6.88], [-7.583, 1.344, -6.876], [-1.521, 1.338, -6.858], [-3.046, 0.162, -5.041], [0.009, 0.161, -5.046], [-6.073, 0.161, -5.044], [-3.038, 2.77, -4.931], [0.0, 2.77, -4.931], [-6.076, 2.77, -4.931], [-1.519, 1.561, -4.864], [-7.596, 1.561, -4.864], [-4.557, 1.561, -4.864], [-3.038, 4.38, -4.054], [0.0, 4.38, -4.054], [-6.076, 4.38, -4.054], [-1.519, 4.423, -3.02], [-7.596, 4.423, -3.02], [-4.557, 4.423, -3.02], [-1.519, 1.426, -2.931], [-7.596, 1.426, -2.931], [-4.557, 1.426, -2.931], [0.0, 1.469, -1.897], [-6.076, 1.469, -1.897], [-3.038, 1.469, -1.897], [-1.519, 4.288, -1.087], [-7.596, 4.288, -1.087], [-4.557, 4.288, -1.087], [0.0, 3.079, -1.02], [-6.076, 3.079, -1.02], [-3.038, 3.079, -1.02], [0.0, 5.69, -0.913], [-6.076, 5.69, -0.913], [-3.038, 5.69, -0.913], [-1.519, 4.504, 0.913], [-7.596, 4.504, 0.913], [-4.557, 4.504, 0.913], [-1.519, 1.308, 1.02], [-7.596, 1.308, 1.02], [-4.557, 1.308, 1.02], [0.0, 0.099, 1.087], [-6.076, 0.099, 1.087], [-3.038, 0.099, 1.087], [-1.519, 2.918, 1.897], [-7.596, 2.918, 1.897], [-4.557, 2.918, 1.897], [0.0, 2.961, 2.931], [-6.076, 2.961, 2.931], [-3.038, 2.961, 2.931], [0.0, 5.772, 3.02], [-6.076, 5.772, 3.02], [-3.038, 5.772, 3.02], [-7.596, 0.006, 4.054], [-4.557, 0.006, 4.054], [-1.519, 0.006, 4.054], [0.0, 2.826, 4.864], [-6.076, 2.826, 4.864], [-3.038, 2.826, 4.864], [-7.596, 1.616, 4.931], [-4.557, 1.616, 4.931], [-1.519, 1.616, 4.931], [-7.594, 4.222, 5.036], [-4.558, 4.222, 5.036], [-1.52, 4.222, 5.035], [-3.039, 3.04, 6.864], [0.001, 3.041, 6.862], [-6.076, 3.039, 6.867], [-3.039, 5.629, 6.949], [0.001, 5.629, 6.945], [-6.075, 5.629, 6.953], [-1.519, 4.43, 7.054], [-7.594, 4.429, 7.056], [-4.557, 4.428, 7.057], [-9.112, 1.436, 7.795], [-3.042, 1.436, 7.801], [-6.074, 1.435, 7.808], [-1.518, 1.465, 8.815], [-7.598, 1.468, 8.823], [-4.555, 1.468, 8.831], [-1.517, 4.326, 9.005], [-7.598, 4.325, 9.009], [-4.555, 4.324, 9.01], [-3.035, 4.337, 10.066], [-0.001, 4.338, 10.068], [-6.076, 4.337, 10.067], [-1.519, 1.446, 10.71], [-7.587, 1.442, 10.723], [-4.563, 1.438, 10.736], [-6.08, 0.176, 10.932], [-3.026, 0.173, 10.948], [-0.006, 0.175, 10.954], [-0.002, 2.701, 10.963], [-3.031, 2.702, 10.966], [-6.078, 2.706, 10.972], [-3.9, 1.351, 13.932], [-8.467, 1.304, 13.943], [-1.675, 4.447, 14.954], [-6.235, 3.997, 14.976], [-1.619, 1.802, 15.033], [-6.171, 0.83, 15.03], [-8.586, 5.471, 16.038], [-4.03, 2.973, 16.046], [-3.573, 5.81, 16.263], [-8.126, 2.631, 16.27], [-1.605, 3.654, 17.441], [-6.153, 4.814, 17.45], [-5.892, 1.677, 17.512], [-1.343, 0.967, 17.51], [-8.341, 3.882, 18.613], [-3.779, 4.575, 18.62], [-8.107, 0.728, 18.654], [-3.54, 1.91, 18.681], [-1.411, 5.312, 19.778], [-5.945, 3.162, 19.766], [-0.981, 2.399, 19.971], [-5.534, 0.279, 19.981], [-3.422, 3.614, 21.065], [-7.97, 4.825, 21.042], [-7.74, 1.669, 21.094], [-3.197, 0.962, 21.145], [-1.058, 3.864, 22.234], [-5.612, 4.612, 22.218], [-0.811, 0.748, 22.326], [-5.415, 1.928, 22.339]]}}, {"contact_face": "(001)", "contact_strains_percent": [4.7, -4.1], "area_angstrom2": 70.6, "formula": "Ga64O96Rh51Sn30", "electron_barrier_eV": 0.36, "hole_barrier_eV": 3.83, "interface_energy_J_per_m2": 1.54, "rough_electron_barriers_at_the_semiconductors_upper_and_lower_faces_from_the_field_in_its_middle_eV": [0.45, 0.26], "k_mesh": [6, 2, 1], "largest_force_eV_per_angstrom": 0.089, "relaxation_settled": true, "thickest_mixed_layer_angstrom": 0.0, "contact_atoms": 81, "contact_atoms_over_3.6_angstrom_from_the_semiconductors": 72, "structure_from_the_learned_potential": {"lattice_angstrom": [[0.0, 5.808, 0.0], [-12.153, 0.0, 0.0], [5.577, 2.672, 44.59]], "species": ["Rh", "Rh", "Rh", "Rh", "Rh", "Rh", "Sn", "Sn", "Sn", "Rh", "Rh", "Rh", "Sn", "Sn", "Rh", "Sn", "O", "O", "O", "O", "O", "O", "O", "O", "Ga", "Ga", "Ga", "Ga", "Ga", "Ga", "Ga", "Ga", "O", "O", "O", "O", "O", "O", "O", "O", "Ga", "Ga", "Ga", "Ga", "Ga", "Ga", "Ga", "Ga", "O", "O", "O", "O", "O", "O", "O", "O", "O", "O", "O", "O", "O", "O", "O", "O", "Ga", "Ga", "Ga", "Ga", "Ga", "Ga", "Ga", "Ga", "O", "O", "O", "O", "O", "O", "O", "O", "Ga", "Ga", "Ga", "Ga", "Ga", "Ga", "Ga", "Ga", "O", "O", "O", "O", "O", "O", "O", "O", "O", "O", "O", "O", "O", "O", "O", "O", "Ga", "Ga", "Ga", "Ga", "Ga", "Ga", "Ga", "Ga", "O", "O", "O", "O", "O", "O", "O", "O", "Ga", "Ga", "Ga", "Ga", "Ga", "Ga", "Ga", "Ga", "O", "O", "O", "O", "O", "O", "O", "O", "O", "O", "O", "O", "O", "O", "O", "O", "Ga", "Ga", "Ga", "Ga", "Ga", "Ga", "Ga", "Ga", "O", "O", "O", "O", "O", "O", "O", "O", "Ga", "Ga", "Ga", "Ga", "Ga", "Ga", "Ga", "Ga", "O", "O", "O", "O", "O", "O", "O", "O", "Sn", "Sn", "Rh", "Rh", "Sn", "Rh", "Rh", "Rh", "Sn", "Sn", "Sn", "Rh", "Rh", "Rh", "Rh", "Rh", "Rh", "Sn", "Sn", "Sn", "Rh", "Rh", "Rh", "Rh", "Rh", "Rh", "Sn", "Sn", "Sn", "Rh", "Rh", "Rh", "Rh", "Rh", "Rh", "Sn", "Sn", "Sn", "Rh", "Rh", "Rh", "Rh", "Rh", "Rh", "Sn", "Sn", "Sn", "Rh", "Rh", "Rh", "Rh", "Rh", "Rh", "Sn", "Sn", "Sn", "Rh", "Rh", "Rh", "Rh", "Rh", "Rh", "Sn", "Sn", "Sn"], "cartesian_positions_angstrom": [[-4.554, 2.015, -16.668], [-0.548, 2.04, -16.429], [-8.557, 2.042, -16.427], [-4.552, 5.082, -16.36], [-0.564, 4.982, -16.11], [-8.54, 4.983, -16.11], [-10.63, 0.613, -15.153], [-2.53, 0.664, -15.156], [-6.578, 0.666, -15.153], [-10.629, 3.337, -14.983], [-6.154, 3.388, -14.932], [-2.957, 3.384, -14.928], [-0.714, 3.45, -13.867], [-8.394, 3.454, -13.862], [-4.553, 1.389, -13.708], [-4.555, 4.648, -13.349], [-4.556, 1.697, -11.101], [-10.634, 1.657, -11.006], [-4.558, 4.242, -11.055], [-7.611, 1.66, -11.013], [-1.502, 1.659, -11.014], [-10.634, 4.195, -10.967], [-1.518, 4.201, -10.991], [-7.597, 4.201, -10.991], [-9.145, 2.918, -10.727], [-12.124, 2.918, -10.725], [-2.981, 2.906, -10.742], [-6.134, 2.905, -10.742], [-4.556, 0.086, -10.086], [-10.633, 0.031, -10.076], [-1.507, 0.033, -10.075], [-7.605, 0.033, -10.075], [-3.045, 0.07, -9.059], [-6.067, 0.07, -9.06], [-9.114, 0.05, -9.034], [0.002, 0.051, -9.034], [-9.113, 2.901, -8.84], [-6.064, 2.916, -8.868], [-3.05, 2.916, -8.867], [-0.001, 2.9, -8.839], [-7.59, 2.942, -7.812], [-1.524, 2.942, -7.811], [-10.633, 2.939, -7.799], [-4.557, 2.952, -7.803], [-9.116, 5.761, -7.056], [-12.152, 5.76, -7.056], [-3.037, 5.772, -7.053], [-6.077, 5.773, -7.053], [-7.584, 4.567, -7.002], [-1.529, 4.567, -7.001], [-4.557, 4.575, -6.998], [-10.633, 4.56, -6.98], [-1.53, 1.344, -6.894], [-7.583, 1.344, -6.895], [-4.556, 1.348, -6.897], [-10.633, 1.338, -6.884], [-3.041, 0.156, -5.064], [-0.006, 0.154, -5.067], [-9.108, 0.154, -5.067], [-6.072, 0.156, -5.064], [-3.038, 2.77, -4.931], [0.0, 2.77, -4.931], [-9.115, 2.77, -4.931], [-6.076, 2.77, -4.931], [-1.519, 1.561, -4.864], [-10.634, 1.561, -4.864], [-7.596, 1.561, -4.864], [-4.557, 1.561, -4.864], [-3.038, 4.38, -4.054], [0.0, 4.38, -4.054], [-9.115, 4.38, -4.054], [-6.076, 4.38, -4.054], [-1.519, 4.423, -3.02], [-10.634, 4.423, -3.02], [-7.596, 4.423, -3.02], [-4.557, 4.423, -3.02], [-1.519, 1.426, -2.931], [-10.634, 1.426, -2.931], [-7.596, 1.426, -2.931], [-4.557, 1.426, -2.931], [0.0, 1.469, -1.897], [-9.115, 1.469, -1.897], [-6.076, 1.469, -1.897], [-3.038, 1.469, -1.897], [-1.519, 4.288, -1.087], [-10.634, 4.288, -1.087], [-7.596, 4.288, -1.087], [-4.557, 4.288, -1.087], [0.0, 3.079, -1.02], [-9.115, 3.079, -1.02], [-6.076, 3.079, -1.02], [-3.038, 3.079, -1.02], [0.0, 5.69, -0.913], [-9.115, 5.69, -0.913], [-6.076, 5.69, -0.913], [-3.038, 5.69, -0.913], [-1.519, 4.504, 0.913], [-10.634, 4.504, 0.913], [-7.596, 4.504, 0.913], [-4.557, 4.504, 0.913], [-1.519, 1.308, 1.02], [-10.634, 1.308, 1.02], [-7.596, 1.308, 1.02], [-4.557, 1.308, 1.02], [0.0, 0.099, 1.087], [-9.115, 0.099, 1.087], [-6.076, 0.099, 1.087], [-3.038, 0.099, 1.087], [-1.519, 2.918, 1.897], [-10.634, 2.918, 1.897], [-7.596, 2.918, 1.897], [-4.557, 2.918, 1.897], [0.0, 2.961, 2.931], [-9.115, 2.961, 2.931], [-6.076, 2.961, 2.931], [-3.038, 2.961, 2.931], [0.0, 5.772, 3.02], [-9.115, 5.772, 3.02], [-6.076, 5.772, 3.02], [-3.038, 5.772, 3.02], [-10.634, 0.006, 4.054], [-7.596, 0.006, 4.054], [-4.557, 0.006, 4.054], [-1.519, 0.006, 4.054], [0.0, 2.826, 4.864], [-9.115, 2.826, 4.864], [-6.076, 2.826, 4.864], [-3.038, 2.826, 4.864], [-10.634, 1.616, 4.931], [-7.596, 1.616, 4.931], [-4.557, 1.616, 4.931], [-1.519, 1.616, 4.931], [-10.637, 4.232, 5.064], [-7.593, 4.232, 5.064], [-4.552, 4.233, 5.073], [-1.524, 4.233, 5.073], [-9.115, 3.054, 6.886], [-6.079, 3.046, 6.894], [0.002, 3.046, 6.896], [-3.038, 3.033, 6.916], [-9.116, 5.638, 6.983], [-0.0, 5.64, 7.003], [-6.079, 5.64, 7.001], [-3.039, 5.64, 7.029], [-7.595, 4.44, 7.04], [-10.638, 4.44, 7.04], [-4.557, 4.436, 7.051], [-1.523, 4.436, 7.051], [-9.114, 1.453, 7.792], [-6.061, 1.454, 7.825], [-0.014, 1.454, 7.828], [-3.036, 1.447, 7.878], [-7.603, 1.492, 8.855], [-10.625, 1.491, 8.856], [-4.573, 1.463, 8.912], [-1.502, 1.463, 8.916], [-7.611, 4.345, 9.03], [-10.62, 4.345, 9.03], [-4.579, 4.319, 9.028], [-1.5, 4.319, 9.029], [-3.04, 4.294, 10.035], [-6.092, 4.36, 10.056], [-12.14, 4.362, 10.057], [-9.116, 4.382, 10.071], [-7.603, 1.46, 10.729], [-10.626, 1.462, 10.73], [-4.532, 1.376, 10.826], [-1.546, 1.377, 10.831], [-3.039, 0.099, 10.952], [-3.04, 2.687, 10.968], [-6.122, 2.748, 11.014], [-12.109, 2.75, 11.016], [-9.114, 0.213, 11.013], [-6.125, 0.164, 11.032], [-12.103, 0.165, 11.035], [-9.116, 2.757, 11.075], [-5.024, 3.124, 13.293], [-1.03, 3.132, 13.294], [-0.921, 0.408, 13.379], [-5.132, 0.399, 13.38], [-9.102, 3.954, 13.485], [-3.029, 4.14, 14.6], [-11.287, 4.185, 14.659], [-6.916, 4.184, 14.661], [-3.028, 0.984, 14.818], [-11.061, 1.062, 14.841], [-7.142, 1.062, 14.843], [-9.101, 2.544, 15.807], [-1.027, 2.439, 15.912], [-5.024, 2.442, 15.916], [-9.102, 5.461, 16.159], [-1.018, 5.426, 16.246], [-5.034, 5.428, 16.249], [-3.026, 3.988, 17.268], [-7.088, 4.018, 17.289], [-11.118, 4.016, 17.286], [-3.025, 1.287, 17.509], [-7.088, 1.316, 17.482], [-11.114, 1.314, 17.482], [-0.995, 3.054, 18.667], [-5.057, 3.054, 18.669], [-9.103, 3.037, 18.676], [-0.989, 0.342, 18.886], [-5.064, 0.34, 18.887], [-9.101, 0.338, 18.882], [-3.027, 4.711, 19.922], [-7.085, 4.71, 19.93], [-11.12, 4.716, 19.925], [-3.028, 1.807, 20.287], [-7.074, 1.804, 20.296], [-11.13, 1.809, 20.295], [-1.006, 3.247, 21.323], [-5.051, 3.246, 21.324], [-9.1, 3.244, 21.33], [-1.008, 0.143, 21.534], [-5.05, 0.138, 21.534], [-9.096, 0.145, 21.538], [-3.028, 4.213, 22.735], [-7.076, 4.212, 22.738], [-11.13, 4.214, 22.72], [-3.032, 1.111, 22.944], [-7.07, 1.109, 22.946], [-11.13, 1.103, 22.934], [-1.007, 2.537, 23.967], [-5.052, 2.556, 23.971], [-9.099, 2.534, 23.968], [-1.018, 5.443, 24.345], [-5.051, 5.46, 24.351], [-9.085, 5.441, 24.347], [-3.054, 4.029, 25.392], [-7.048, 4.028, 25.394], [-11.129, 3.987, 25.342], [-3.045, 1.326, 25.605], [-7.057, 1.324, 25.607], [-11.127, 1.282, 25.581], [-1.044, 3.07, 26.756], [-5.05, 3.048, 26.823], [-9.06, 3.067, 26.754], [-1.026, 0.355, 26.99], [-5.051, 0.335, 27.005], [-9.078, 0.353, 26.991]]}, "structure_relaxed_in_r2scan": {"lattice_angstrom": [[0.0, 5.808, 0.0], [-12.153, 0.0, 0.0], [5.58, 2.685, 44.589]], "species": ["Rh", "Rh", "Rh", "Rh", "Rh", "Rh", "Sn", "Sn", "Sn", "Rh", "Rh", "Rh", "Sn", "Sn", "Rh", "Sn", "O", "O", "O", "O", "O", "O", "O", "O", "Ga", "Ga", "Ga", "Ga", "Ga", "Ga", "Ga", "Ga", "O", "O", "O", "O", "O", "O", "O", "O", "Ga", "Ga", "Ga", "Ga", "Ga", "Ga", "Ga", "Ga", "O", "O", "O", "O", "O", "O", "O", "O", "O", "O", "O", "O", "O", "O", "O", "O", "Ga", "Ga", "Ga", "Ga", "Ga", "Ga", "Ga", "Ga", "O", "O", "O", "O", "O", "O", "O", "O", "Ga", "Ga", "Ga", "Ga", "Ga", "Ga", "Ga", "Ga", "O", "O", "O", "O", "O", "O", "O", "O", "O", "O", "O", "O", "O", "O", "O", "O", "Ga", "Ga", "Ga", "Ga", "Ga", "Ga", "Ga", "Ga", "O", "O", "O", "O", "O", "O", "O", "O", "Ga", "Ga", "Ga", "Ga", "Ga", "Ga", "Ga", "Ga", "O", "O", "O", "O", "O", "O", "O", "O", "O", "O", "O", "O", "O", "O", "O", "O", "Ga", "Ga", "Ga", "Ga", "Ga", "Ga", "Ga", "Ga", "O", "O", "O", "O", "O", "O", "O", "O", "Ga", "Ga", "Ga", "Ga", "Ga", "Ga", "Ga", "Ga", "O", "O", "O", "O", "O", "O", "O", "O", "Sn", "Sn", "Rh", "Rh", "Sn", "Rh", "Rh", "Rh", "Sn", "Sn", "Sn", "Rh", "Rh", "Rh", "Rh", "Rh", "Rh", "Sn", "Sn", "Sn", "Rh", "Rh", "Rh", "Rh", "Rh", "Rh", "Sn", "Sn", "Sn", "Rh", "Rh", "Rh", "Rh", "Rh", "Rh", "Sn", "Sn", "Sn", "Rh", "Rh", "Rh", "Rh", "Rh", "Rh", "Sn", "Sn", "Sn", "Rh", "Rh", "Rh", "Rh", "Rh", "Rh", "Sn", "Sn", "Sn", "Rh", "Rh", "Rh", "Rh", "Rh", "Rh", "Sn", "Sn", "Sn"], "cartesian_positions_angstrom": [[-4.553, 2.047, -16.712], [-0.497, 2.006, -16.534], [-8.608, 2.005, -16.539], [-4.553, 5.157, -16.204], [-0.534, 4.937, -16.076], [-8.572, 4.938, -16.074], [-10.629, 0.566, -15.136], [-2.424, 0.643, -15.136], [-6.681, 0.642, -15.135], [-10.629, 3.205, -14.971], [-6.297, 3.268, -14.947], [-2.805, 3.27, -14.949], [-0.647, 3.509, -13.778], [-8.456, 3.51, -13.781], [-4.552, 1.265, -13.855], [-4.551, 4.477, -13.495], [-4.558, 1.694, -11.021], [-10.634, 1.67, -10.959], [-4.558, 4.227, -11.009], [-7.598, 1.672, -10.966], [-1.518, 1.672, -10.965], [-10.633, 4.213, -10.916], [-1.534, 4.212, -10.934], [-7.582, 4.212, -10.935], [-9.135, 2.934, -10.745], [-12.133, 2.934, -10.748], [-3.006, 2.916, -10.735], [-6.109, 2.916, -10.735], [-4.558, 0.068, -10.078], [-10.634, 0.047, -10.052], [-1.519, 0.046, -10.056], [-7.596, 0.046, -10.056], [-3.052, 0.067, -9.017], [-6.064, 0.066, -9.017], [-9.11, 0.064, -9.0], [-0.005, 0.064, -9.0], [-9.112, 2.914, -8.836], [-6.066, 2.921, -8.839], [-3.049, 2.921, -8.839], [-0.003, 2.914, -8.837], [-7.594, 2.947, -7.815], [-1.52, 2.947, -7.816], [-10.634, 2.946, -7.816], [-4.558, 2.951, -7.798], [-9.116, 5.761, -7.054], [-12.153, 5.761, -7.054], [-3.039, 5.767, -7.054], [-6.076, 5.767, -7.054], [-7.589, 4.563, -6.965], [-1.526, 4.563, -6.966], [-4.558, 4.566, -6.955], [-10.634, 4.559, -6.958], [-1.526, 1.347, -6.872], [-7.589, 1.347, -6.872], [-4.558, 1.347, -6.868], [-10.634, 1.346, -6.868], [-3.038, 0.163, -5.039], [-0.002, 0.162, -5.042], [-9.112, 0.162, -5.042], [-6.076, 0.163, -5.039], [-3.038, 2.77, -4.931], [0.0, 2.77, -4.931], [-9.115, 2.77, -4.931], [-6.076, 2.77, -4.931], [-1.519, 1.561, -4.864], [-10.634, 1.561, -4.864], [-7.596, 1.561, -4.864], [-4.557, 1.561, -4.864], [-3.038, 4.38, -4.054], [0.0, 4.38, -4.054], [-9.115, 4.38, -4.054], [-6.076, 4.38, -4.054], [-1.519, 4.423, -3.02], [-10.634, 4.423, -3.02], [-7.596, 4.423, -3.02], [-4.557, 4.423, -3.02], [-1.519, 1.426, -2.931], [-10.634, 1.426, -2.931], [-7.596, 1.426, -2.931], [-4.557, 1.426, -2.931], [0.0, 1.469, -1.897], [-9.115, 1.469, -1.897], [-6.076, 1.469, -1.897], [-3.038, 1.469, -1.897], [-1.519, 4.288, -1.087], [-10.634, 4.288, -1.087], [-7.596, 4.288, -1.087], [-4.557, 4.288, -1.087], [0.0, 3.079, -1.02], [-9.115, 3.079, -1.02], [-6.076, 3.079, -1.02], [-3.038, 3.079, -1.02], [0.0, 5.69, -0.913], [-9.115, 5.69, -0.913], [-6.076, 5.69, -0.913], [-3.038, 5.69, -0.913], [-1.519, 4.504, 0.913], [-10.634, 4.504, 0.913], [-7.596, 4.504, 0.913], [-4.557, 4.504, 0.913], [-1.519, 1.308, 1.02], [-10.634, 1.308, 1.02], [-7.596, 1.308, 1.02], [-4.557, 1.308, 1.02], [0.0, 0.099, 1.087], [-9.115, 0.099, 1.087], [-6.076, 0.099, 1.087], [-3.038, 0.099, 1.087], [-1.519, 2.918, 1.897], [-10.634, 2.918, 1.897], [-7.596, 2.918, 1.897], [-4.557, 2.918, 1.897], [0.0, 2.961, 2.931], [-9.115, 2.961, 2.931], [-6.076, 2.961, 2.931], [-3.038, 2.961, 2.931], [0.0, 5.772, 3.02], [-9.115, 5.772, 3.02], [-6.076, 5.772, 3.02], [-3.038, 5.772, 3.02], [-10.634, 0.006, 4.054], [-7.596, 0.006, 4.054], [-4.557, 0.006, 4.054], [-1.519, 0.006, 4.054], [0.0, 2.826, 4.864], [-9.115, 2.826, 4.864], [-6.076, 2.826, 4.864], [-3.038, 2.826, 4.864], [-10.634, 1.616, 4.931], [-7.596, 1.616, 4.931], [-4.557, 1.616, 4.931], [-1.519, 1.616, 4.931], [-10.641, 4.224, 5.031], [-7.591, 4.223, 5.031], [-4.55, 4.226, 5.043], [-1.527, 4.226, 5.043], [-9.117, 3.057, 6.85], [-6.079, 3.045, 6.866], [-0.0, 3.045, 6.867], [-3.038, 3.031, 6.892], [-9.117, 5.643, 6.923], [-0.002, 5.647, 6.958], [-6.077, 5.646, 6.956], [-3.039, 5.651, 6.993], [-7.593, 4.444, 7.033], [-10.639, 4.444, 7.033], [-4.553, 4.441, 7.051], [-1.525, 4.44, 7.051], [-9.118, 1.448, 7.766], [-6.057, 1.45, 7.824], [-0.024, 1.45, 7.826], [-3.039, 1.445, 7.899], [-7.611, 1.491, 8.811], [-10.623, 1.492, 8.814], [-4.579, 1.458, 8.902], [-1.5, 1.458, 8.906], [-7.619, 4.346, 8.983], [-10.614, 4.348, 8.984], [-4.58, 4.314, 8.99], [-1.499, 4.316, 8.992], [-3.04, 4.296, 10.019], [-6.098, 4.354, 10.024], [-12.134, 4.358, 10.026], [-9.116, 4.381, 10.046], [-7.602, 1.46, 10.698], [-10.63, 1.464, 10.7], [-4.54, 1.376, 10.862], [-1.547, 1.377, 10.866], [-3.042, 0.104, 10.903], [-3.042, 2.685, 10.918], [-6.138, 2.746, 10.964], [-12.096, 2.752, 10.97], [-9.117, 0.218, 10.953], [-6.153, 0.164, 10.954], [-12.08, 0.168, 10.961], [-9.116, 2.757, 11.023], [-5.022, 3.24, 13.301], [-1.023, 3.24, 13.3], [-0.938, 0.48, 13.383], [-5.101, 0.484, 13.393], [-9.101, 3.979, 13.504], [-3.023, 4.207, 14.616], [-11.264, 4.249, 14.69], [-6.937, 4.249, 14.689], [-3.019, 1.014, 14.826], [-11.047, 1.081, 14.844], [-7.153, 1.082, 14.842], [-9.1, 2.552, 15.796], [-1.026, 2.436, 15.856], [-5.018, 2.436, 15.855], [-9.1, 5.481, 16.269], [-0.988, 5.451, 16.333], [-5.056, 5.453, 16.329], [-3.025, 3.986, 17.247], [-7.085, 4.022, 17.3], [-11.112, 4.019, 17.301], [-3.024, 1.307, 17.522], [-7.108, 1.365, 17.489], [-11.091, 1.36, 17.49], [-0.994, 3.036, 18.661], [-5.054, 3.031, 18.663], [-9.099, 3.028, 18.707], [-0.977, 0.354, 18.916], [-5.072, 0.35, 18.911], [-9.098, 0.344, 18.925], [-3.022, 4.714, 19.902], [-7.083, 4.703, 19.938], [-11.119, 4.706, 19.933], [-3.021, 1.805, 20.315], [-7.075, 1.801, 20.329], [-11.128, 1.794, 20.333], [-0.996, 3.245, 21.312], [-5.045, 3.248, 21.307], [-9.106, 3.244, 21.338], [-0.997, 0.121, 21.561], [-5.046, 0.123, 21.546], [-9.105, 0.133, 21.577], [-3.022, 4.222, 22.722], [-7.071, 4.213, 22.738], [-11.13, 4.23, 22.733], [-3.022, 1.104, 22.96], [-7.069, 1.098, 22.964], [-11.134, 1.094, 22.994], [-0.998, 2.545, 23.956], [-5.047, 2.563, 23.944], [-9.104, 2.532, 23.963], [-1.014, 5.438, 24.379], [-5.046, 5.47, 24.351], [-9.087, 5.43, 24.383], [-3.057, 4.016, 25.375], [-7.038, 4.019, 25.383], [-11.13, 3.957, 25.353], [-3.045, 1.336, 25.598], [-7.052, 1.336, 25.598], [-11.126, 1.283, 25.66], [-1.059, 3.046, 26.782], [-5.048, 3.003, 26.82], [-9.042, 3.052, 26.778], [-1.032, 0.369, 27.018], [-5.048, 0.346, 27.01], [-9.067, 0.372, 27.018]]}}, {"contact_face": "(100)", "contact_strains_percent": [5.3, -1.5], "area_angstrom2": 70.6, "formula": "Ga64O96Rh33Sn22", "electron_barrier_eV": 0.65, "hole_barrier_eV": 3.54, "interface_energy_J_per_m2": 1.52, "rough_electron_barriers_at_the_semiconductors_upper_and_lower_faces_from_the_field_in_its_middle_eV": [0.59, 0.71], "k_mesh": [4, 4, 1], "largest_force_eV_per_angstrom": 0.112, "relaxation_settled": true, "thickest_mixed_layer_angstrom": 0.0, "contact_atoms": 55, "contact_atoms_over_3.6_angstrom_from_the_semiconductors": 46, "structure_from_the_learned_potential": {"lattice_angstrom": [[6.077, 5.808, 0.0], [-6.077, 5.808, 0.0], [0.512, -2.369, 39.115]], "species": ["Rh", "Sn", "Sn", "Rh", "Rh", "Rh", "Rh", "Rh", "Rh", "Rh", "Sn", "Sn", "Sn", "Sn", "Rh", "Sn", "O", "O", "O", "O", "O", "O", "O", "O", "Ga", "Ga", "Ga", "Ga", "Ga", "Ga", "Ga", "Ga", "O", "O", "O", "O", "O", "O", "O", "O", "Ga", "Ga", "Ga", "Ga", "Ga", "Ga", "Ga", "Ga", "O", "O", "O", "O", "O", "O", "O", "O", "O", "O", "O", "O", "O", "O", "O", "O", "Ga", "Ga", "Ga", "Ga", "Ga", "Ga", "Ga", "Ga", "O", "O", "O", "O", "O", "O", "O", "O", "Ga", "Ga", "Ga", "Ga", "Ga", "Ga", "Ga", "Ga", "O", "O", "O", "O", "O", "O", "O", "O", "O", "O", "O", "O", "O", "O", "O", "O", "Ga", "Ga", "Ga", "Ga", "Ga", "Ga", "Ga", "Ga", "O", "O", "O", "O", "O", "O", "O", "O", "Ga", "Ga", "Ga", "Ga", "Ga", "Ga", "Ga", "Ga", "O", "O", "O", "O", "O", "O", "O", "O", "O", "O", "O", "O", "O", "O", "O", "O", "Ga", "Ga", "Ga", "Ga", "Ga", "Ga", "Ga", "Ga", "O", "O", "O", "O", "O", "O", "O", "O", "Ga", "Ga", "Ga", "Ga", "Ga", "Ga", "Ga", "Ga", "O", "O", "O", "O", "O", "O", "O", "O", "Sn", "Sn", "Sn", "Sn", "Sn", "Rh", "Rh", "Rh", "Rh", "Rh", "Rh", "Rh", "Rh", "Sn", "Sn", "Sn", "Sn", "Rh", "Rh", "Rh", "Rh", "Rh", "Rh", "Rh", "Rh", "Sn", "Sn", "Sn", "Sn", "Rh", "Rh", "Rh", "Rh", "Rh", "Rh", "Rh", "Rh", "Sn", "Sn"], "cartesian_positions_angstrom": [[-3.571, 5.214, -16.646], [-1.636, 7.109, -16.656], [1.392, 4.143, -16.523], [-0.615, 2.322, -16.555], [3.264, 6.008, -15.816], [0.446, 9.104, -15.682], [-0.922, 4.968, -15.276], [-3.829, 7.716, -15.197], [3.306, 8.656, -14.599], [5.921, 5.97, -14.592], [0.912, 6.841, -14.516], [-1.873, 9.492, -14.508], [-3.813, 5.141, -14.044], [-0.043, 2.784, -13.998], [1.916, 4.609, -13.572], [3.772, 6.521, -13.158], [-1.504, 7.481, -11.035], [1.519, 7.521, -11.026], [1.521, 1.707, -11.004], [-1.559, 1.601, -11.05], [1.546, 4.252, -11.092], [1.504, 10.046, -10.984], [-1.504, 10.009, -10.977], [-1.521, 4.174, -10.972], [0.016, 2.961, -10.755], [3.06, 2.927, -10.758], [-3.072, 2.996, -10.724], [-0.002, 8.753, -10.717], [1.528, 5.879, -10.115], [-1.511, 5.852, -10.095], [-4.556, 5.88, -10.079], [4.56, 5.806, -10.01], [0.015, 5.854, -9.068], [-3.029, 5.87, -9.055], [3.017, 5.86, -9.032], [0.013, 0.077, -9.022], [0.001, 2.909, -8.873], [3.036, 2.921, -8.868], [-3.039, 2.896, -8.847], [0.001, 8.716, -8.838], [-1.513, 2.944, -7.813], [1.52, 2.942, -7.818], [-1.527, 8.749, -7.809], [1.521, 8.752, -7.797], [0.003, 5.766, -7.065], [-3.034, 5.767, -7.061], [3.03, 5.762, -7.047], [0.004, 11.574, -7.044], [-1.513, 4.568, -7.005], [1.514, 4.558, -6.988], [4.555, 4.57, -7.002], [-4.55, 4.568, -6.987], [4.559, 7.154, -6.892], [-4.552, 7.154, -6.893], [-1.52, 7.149, -6.895], [1.519, 7.148, -6.887], [-3.037, 5.963, -5.067], [0.0, 0.156, -5.063], [-0.001, 5.963, -5.067], [3.04, 5.963, -5.064], [-3.038, 8.578, -4.931], [0.0, 2.77, -4.931], [0.0, 8.578, -4.931], [3.038, 8.578, -4.931], [-1.519, 7.369, -4.864], [1.519, 1.561, -4.864], [1.519, 7.369, -4.864], [-1.519, 1.561, -4.864], [-3.038, 4.38, -4.054], [0.0, 10.188, -4.054], [0.0, 4.38, -4.054], [3.038, 4.38, -4.054], [-1.519, 4.423, -3.02], [-4.557, 4.423, -3.02], [1.519, 4.423, -3.02], [4.557, 4.423, -3.02], [-1.519, 7.234, -2.931], [-4.557, 7.234, -2.931], [1.519, 7.234, -2.931], [4.557, 7.234, -2.931], [0.0, 7.276, -1.897], [-3.038, 7.276, -1.897], [3.038, 7.276, -1.897], [0.0, 1.469, -1.897], [-1.519, 4.288, -1.087], [1.519, 10.096, -1.087], [1.519, 4.288, -1.087], [-1.519, 10.096, -1.087], [0.0, 3.079, -1.02], [-3.038, 3.079, -1.02], [3.038, 3.079, -1.02], [0.0, 8.886, -1.02], [0.0, 5.69, -0.913], [-3.038, 5.69, -0.913], [3.038, 5.69, -0.913], [0.0, 11.498, -0.913], [-1.519, 4.504, 0.913], [-4.557, 4.504, 0.913], [1.519, 4.504, 0.913], [4.557, 4.504, 0.913], [-1.519, 7.116, 1.02], [-4.557, 7.116, 1.02], [1.519, 7.116, 1.02], [4.557, 7.116, 1.02], [0.0, 5.907, 1.087], [-3.038, 5.907, 1.087], [3.038, 5.907, 1.087], [0.0, 0.099, 1.087], [-1.519, 2.918, 1.897], [1.519, 8.726, 1.897], [1.519, 2.918, 1.897], [-1.519, 8.726, 1.897], [0.0, 2.961, 2.931], [-3.038, 2.961, 2.931], [3.038, 2.961, 2.931], [0.0, 8.769, 2.931], [0.0, 5.772, 3.02], [-3.038, 5.772, 3.02], [3.038, 5.772, 3.02], [0.0, 11.58, 3.02], [1.519, 5.814, 4.054], [-1.519, 5.814, 4.054], [4.557, 5.814, 4.054], [-4.557, 5.814, 4.054], [0.0, 2.826, 4.864], [3.038, 8.634, 4.864], [-3.038, 8.634, 4.864], [0.0, 8.634, 4.864], [1.519, 1.616, 4.931], [-1.519, 1.616, 4.931], [-1.519, 7.424, 4.931], [1.519, 7.424, 4.931], [1.519, 4.23, 5.066], [-1.517, 4.231, 5.066], [-1.52, 10.039, 5.067], [1.519, 10.039, 5.065], [-3.037, 3.045, 6.891], [0.0, 3.04, 6.896], [0.002, 8.851, 6.891], [3.036, 3.041, 6.895], [3.038, 5.623, 6.998], [-3.041, 5.627, 6.987], [0.001, 11.434, 6.998], [-0.002, 5.623, 6.997], [-4.558, 4.429, 7.055], [4.558, 4.428, 7.055], [-1.523, 4.428, 7.058], [1.517, 4.426, 7.056], [3.044, 7.25, 7.8], [0.002, 1.442, 7.812], [0.006, 7.25, 7.8], [-3.047, 7.248, 7.803], [4.557, 7.282, 8.851], [1.525, 7.299, 8.844], [-1.521, 7.274, 8.838], [-4.558, 7.257, 8.863], [1.524, 10.142, 9.054], [-1.51, 10.128, 9.047], [1.513, 4.32, 9.044], [-1.532, 4.337, 9.056], [0.005, 10.188, 10.085], [3.039, 4.338, 10.071], [-3.043, 4.309, 10.098], [-0.005, 4.351, 10.088], [4.557, 7.256, 10.733], [1.543, 7.232, 10.724], [-1.506, 7.27, 10.704], [-4.592, 7.295, 10.75], [0.01, 6.013, 10.96], [3.046, 5.972, 10.996], [-3.04, 8.492, 10.973], [-0.005, 0.193, 11.026], [0.02, 8.549, 11.037], [-0.021, 2.721, 11.015], [-3.056, 5.943, 11.076], [3.036, 8.499, 11.048], [-2.616, 6.217, 13.485], [-0.44, 8.215, 13.617], [1.888, 4.695, 13.734], [6.077, 5.922, 14.372], [3.244, 8.758, 14.372], [1.83, 2.137, 14.469], [-0.71, 4.772, 14.456], [4.19, 4.099, 14.979], [1.335, 6.963, 15.031], [-3.781, 5.159, 15.599], [-0.653, 2.3, 15.687], [-1.558, 7.234, 16.058], [1.472, 4.346, 16.358], [3.502, 6.201, 16.507], [0.373, 9.08, 16.528], [-1.13, 4.79, 17.042], [2.022, 1.843, 17.06], [2.944, 8.685, 17.139], [6.067, 5.785, 17.176], [0.834, 6.674, 17.821], [3.939, 3.741, 17.782], [-3.374, 5.454, 18.367], [-0.295, 2.564, 18.344], [0.628, 9.246, 19.141], [3.682, 6.356, 19.119], [-1.4, 7.39, 19.141], [1.691, 4.497, 19.163], [3.206, 8.851, 19.748], [6.219, 5.929, 19.801], [-0.86, 4.928, 19.837], [2.133, 2.009, 19.911], [1.184, 6.881, 20.615], [4.214, 3.962, 20.578], [-3.67, 5.229, 21.105], [-0.609, 2.329, 21.069], [-1.606, 7.204, 21.814], [1.4, 4.263, 21.823], [0.402, 9.081, 21.905], [3.414, 6.114, 21.912]]}, "structure_relaxed_in_r2scan": {"lattice_angstrom": [[6.077, 5.808, 0.0], [-6.077, 5.808, 0.0], [0.454, -2.373, 39.258]], "species": ["Rh", "Sn", "Sn", "Rh", "Rh", "Rh", "Rh", "Rh", "Rh", "Rh", "Sn", "Sn", "Sn", "Sn", "Rh", "Sn", "O", "O", "O", "O", "O", "O", "O", "O", "Ga", "Ga", "Ga", "Ga", "Ga", "Ga", "Ga", "Ga", "O", "O", "O", "O", "O", "O", "O", "O", "Ga", "Ga", "Ga", "Ga", "Ga", "Ga", "Ga", "Ga", "O", "O", "O", "O", "O", "O", "O", "O", "O", "O", "O", "O", "O", "O", "O", "O", "Ga", "Ga", "Ga", "Ga", "Ga", "Ga", "Ga", "Ga", "O", "O", "O", "O", "O", "O", "O", "O", "Ga", "Ga", "Ga", "Ga", "Ga", "Ga", "Ga", "Ga", "O", "O", "O", "O", "O", "O", "O", "O", "O", "O", "O", "O", "O", "O", "O", "O", "Ga", "Ga", "Ga", "Ga", "Ga", "Ga", "Ga", "Ga", "O", "O", "O", "O", "O", "O", "O", "O", "Ga", "Ga", "Ga", "Ga", "Ga", "Ga", "Ga", "Ga", "O", "O", "O", "O", "O", "O", "O", "O", "O", "O", "O", "O", "O", "O", "O", "O", "Ga", "Ga", "Ga", "Ga", "Ga", "Ga", "Ga", "Ga", "O", "O", "O", "O", "O", "O", "O", "O", "Ga", "Ga", "Ga", "Ga", "Ga", "Ga", "Ga", "Ga", "O", "O", "O", "O", "O", "O", "O", "O", "Sn", "Sn", "Sn", "Sn", "Sn", "Rh", "Rh", "Rh", "Rh", "Rh", "Rh", "Rh", "Rh", "Sn", "Sn", "Sn", "Sn", "Rh", "Rh", "Rh", "Rh", "Rh", "Rh", "Rh", "Rh", "Sn", "Sn", "Sn", "Sn", "Rh", "Rh", "Rh", "Rh", "Rh", "Rh", "Rh", "Rh", "Sn", "Sn"], "cartesian_positions_angstrom": [[-3.573, 5.156, -16.728], [-1.651, 7.062, -16.682], [1.385, 4.117, -16.6], [-0.606, 2.267, -16.607], [3.29, 5.995, -15.94], [0.4, 9.038, -15.809], [-0.984, 4.889, -15.307], [-3.904, 7.619, -15.252], [3.261, 8.623, -14.702], [5.929, 5.867, -14.697], [0.873, 6.816, -14.609], [-1.89, 9.444, -14.608], [-3.768, 5.13, -14.112], [-0.13, 2.666, -14.008], [1.796, 4.477, -13.952], [3.688, 6.408, -13.334], [-1.506, 7.505, -10.971], [1.515, 7.52, -10.953], [1.535, 1.699, -10.946], [-1.52, 1.68, -10.935], [1.543, 4.229, -10.951], [1.514, 10.036, -10.935], [-1.5, 10.016, -10.918], [-1.526, 4.211, -10.925], [0.019, 2.973, -10.745], [3.05, 2.946, -10.726], [-3.046, 2.98, -10.717], [0.004, 8.762, -10.689], [1.529, 5.874, -10.075], [-1.513, 5.869, -10.077], [-4.551, 5.874, -10.06], [4.564, 5.846, -10.028], [0.008, 5.877, -9.015], [-3.029, 5.876, -9.006], [3.036, 5.876, -8.994], [0.012, 0.064, -8.991], [0.006, 2.924, -8.833], [3.046, 2.924, -8.817], [-3.04, 2.922, -8.815], [0.004, 8.73, -8.795], [-1.511, 2.95, -7.811], [1.521, 2.95, -7.808], [-1.521, 8.76, -7.787], [1.526, 8.76, -7.784], [0.002, 5.762, -7.061], [-3.032, 5.765, -7.057], [3.037, 5.764, -7.049], [0.005, 11.575, -7.047], [-1.514, 4.562, -6.951], [1.519, 4.561, -6.945], [4.559, 4.568, -6.939], [-4.551, 4.567, -6.935], [4.56, 7.158, -6.861], [-4.554, 7.158, -6.86], [-1.518, 7.153, -6.857], [1.52, 7.153, -6.856], [-3.036, 5.973, -5.032], [0.001, 0.166, -5.031], [0.002, 5.972, -5.033], [3.041, 5.973, -5.032], [-3.038, 8.578, -4.931], [0.0, 2.77, -4.931], [0.0, 8.578, -4.931], [3.038, 8.578, -4.931], [-1.519, 7.369, -4.864], [1.519, 1.561, -4.864], [1.519, 7.369, -4.864], [-1.519, 1.561, -4.864], [-3.038, 4.38, -4.054], [0.0, 10.188, -4.054], [0.0, 4.38, -4.054], [3.038, 4.38, -4.054], [-1.519, 4.423, -3.02], [-4.557, 4.423, -3.02], [1.519, 4.423, -3.02], [4.557, 4.423, -3.02], [-1.519, 7.234, -2.931], [-4.557, 7.234, -2.931], [1.519, 7.234, -2.931], [4.557, 7.234, -2.931], [0.0, 7.276, -1.897], [-3.038, 7.276, -1.897], [3.038, 7.276, -1.897], [0.0, 1.469, -1.897], [-1.519, 4.288, -1.087], [1.519, 10.096, -1.087], [1.519, 4.288, -1.087], [-1.519, 10.096, -1.087], [0.0, 3.079, -1.02], [-3.038, 3.079, -1.02], [3.038, 3.079, -1.02], [0.0, 8.886, -1.02], [0.0, 5.69, -0.913], [-3.038, 5.69, -0.913], [3.038, 5.69, -0.913], [0.0, 11.498, -0.913], [-1.519, 4.504, 0.913], [-4.557, 4.504, 0.913], [1.519, 4.504, 0.913], [4.557, 4.504, 0.913], [-1.519, 7.116, 1.02], [-4.557, 7.116, 1.02], [1.519, 7.116, 1.02], [4.557, 7.116, 1.02], [0.0, 5.907, 1.087], [-3.038, 5.907, 1.087], [3.038, 5.907, 1.087], [0.0, 0.099, 1.087], [-1.519, 2.918, 1.897], [1.519, 8.726, 1.897], [1.519, 2.918, 1.897], [-1.519, 8.726, 1.897], [0.0, 2.961, 2.931], [-3.038, 2.961, 2.931], [3.038, 2.961, 2.931], [0.0, 8.769, 2.931], [0.0, 5.772, 3.02], [-3.038, 5.772, 3.02], [3.038, 5.772, 3.02], [0.0, 11.58, 3.02], [1.519, 5.814, 4.054], [-1.519, 5.814, 4.054], [4.557, 5.814, 4.054], [-4.557, 5.814, 4.054], [0.0, 2.826, 4.864], [3.038, 8.634, 4.864], [-3.038, 8.634, 4.864], [0.0, 8.634, 4.864], [1.519, 1.616, 4.931], [-1.519, 1.616, 4.931], [-1.519, 7.424, 4.931], [1.519, 7.424, 4.931], [1.524, 4.224, 5.035], [-1.512, 4.225, 5.033], [-1.513, 10.029, 5.03], [1.524, 10.032, 5.034], [-3.026, 3.054, 6.85], [0.008, 3.05, 6.856], [0.003, 8.851, 6.863], [3.049, 3.041, 6.866], [3.052, 5.632, 6.926], [-3.021, 5.651, 6.943], [0.012, 11.445, 6.931], [0.006, 5.646, 6.952], [-4.542, 4.445, 7.042], [4.57, 4.43, 7.045], [-1.51, 4.446, 7.05], [1.527, 4.44, 7.047], [3.058, 7.249, 7.765], [0.02, 1.443, 7.783], [-0.0, 7.255, 7.822], [-3.014, 7.254, 7.825], [4.572, 7.288, 8.792], [1.55, 7.295, 8.791], [-1.507, 7.28, 8.868], [-4.55, 7.271, 8.819], [1.546, 10.164, 8.983], [-1.497, 10.156, 8.995], [1.533, 4.338, 8.988], [-1.51, 4.342, 9.003], [0.029, 10.2, 10.037], [3.055, 4.356, 10.042], [-3.026, 4.334, 10.055], [0.016, 4.362, 10.053], [4.576, 7.272, 10.689], [1.564, 7.26, 10.684], [-1.478, 7.293, 10.8], [-4.568, 7.299, 10.721], [0.056, 6.014, 10.897], [3.07, 6.002, 10.915], [-3.044, 8.519, 10.908], [0.008, 0.209, 10.946], [0.087, 8.564, 10.915], [-0.002, 2.726, 10.942], [-3.065, 5.959, 10.997], [3.067, 8.517, 10.964], [-2.721, 6.151, 13.567], [-0.582, 8.081, 13.645], [1.81, 4.655, 13.824], [5.993, 5.887, 14.481], [3.17, 8.715, 14.484], [1.802, 2.089, 14.629], [-0.806, 4.769, 14.638], [4.102, 4.025, 15.044], [1.242, 6.909, 15.112], [-3.845, 5.145, 15.71], [-0.717, 2.264, 15.78], [-1.592, 7.206, 16.093], [1.403, 4.307, 16.435], [3.439, 6.169, 16.519], [0.335, 9.058, 16.539], [-1.178, 4.769, 17.199], [1.986, 1.818, 17.199], [2.911, 8.667, 17.23], [6.023, 5.764, 17.284], [0.764, 6.647, 17.878], [3.905, 3.711, 17.807], [-3.413, 5.441, 18.49], [-0.303, 2.552, 18.445], [0.621, 9.233, 19.156], [3.661, 6.349, 19.119], [-1.422, 7.388, 19.209], [1.681, 4.488, 19.219], [3.195, 8.835, 19.837], [6.189, 5.916, 19.904], [-0.882, 4.921, 19.952], [2.112, 2.001, 20.023], [1.195, 6.877, 20.656], [4.232, 3.973, 20.593], [-3.709, 5.201, 21.203], [-0.645, 2.3, 21.179], [-1.635, 7.165, 21.844], [1.344, 4.255, 21.858], [0.358, 9.042, 21.946], [3.374, 6.066, 21.959]]}}], "notes_on_the_results": {"notes": ["at electron barriers under 0.31 eV the Fermi level is inside r²SCAN's own conduction band, whose electrons may hold the barrier up", "the search could add or remove atoms at the chemical potentials given, as if from a reservoir, and the interface energy includes what that gained; had the two crystals been their only source, with pure elements left over, the same cells would give 1.88 J/m², or less if those elements reacted in turn", "the valence edge is the highest level on the k-mesh, without spin–orbit coupling, so the gap and the hole barrier may be a little over this method's converged values"]}, "run_times": ["structure search with the learned potential PET-MAD, 4 runs (161 to 241 atoms): 650 to 1,221 s each on 16 vCPUs (AMD EPYC, Intel Xeon).", "r²SCAN relaxation, 4 runs (161 to 241 atoms): 483 to 754 s each on 16 vCPUs (AMD EPYC, Intel Xeon).", "r²SCAN single point (240 atoms): 1,549 s on 60 vCPUs (Intel Xeon).", "r²SCAN single point (161 atoms): 271 s on 16 vCPUs (AMD EPYC).", "r²SCAN single point, 2 runs (215 to 241 atoms): 236 to 308 s each on 60 vCPUs (Intel Xeon)."]}